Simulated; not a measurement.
{"fragment": "CH3CH(CH3)NC(CH3)N", "formula": "C5H10N2", "face": "CoSi(100)", "about": "Part of a network of reactions for the thermal atomic layer deposition of CoSi on itself. The slab was cut from the crystal at rev-vdW-DF2's lattice (a = 4.419 Å), and is 7.5 Å thick, with its lowest 50% of atoms held and Co and Si outermost. In rev-vdW-DF2 it had the lowest surface energy, by only 1 to 3%, of 29 endings of 6 low-index faces that aren't polar, each in its smallest cell, at chemical potentials midway between those of the film's equilibria with its two neighbouring solids. In rev-vdW-DF2's tests of this slab with Cl, CO and an adatom, a finer k-mesh than the energies' moved an energy of adsorption by up to 0.008 eV (0.5%), a wider cell (where the site was the same) by 0.005 eV (0.3%), and more held layers by 0.01 eV (0.7%), where the percentages are of those energies' mean size. The clean slab has no moment in rev-vdW-DF2, but r²SCAN+rVV10 has a magnetic state that is 20 meV an atom lower, which isn't used.", "method": "Plane-wave PAW DFT. rev-vdW-DF2 made the structures and vibrations, from starts that learned potentials proposed, and r²SCAN+rVV10, optB88-vdW and RPBE are single points on those structures. optB88-vdW is close kin to rev-vdW-DF2, so their agreement shows little, and RPBE has no dispersion, so it binds large fragments too weakly. A star marks what is adsorbed. Each fragment is alone in its cell on a clean face, where a film that grows is crowded and rough. Energies are electronic, with no zero-point energy unless they say so. The slab is Co48Si48, with its lowest 48 atoms held, in a cell of 1.17 nm² by 25 Å, with a dipole correction. Its k-mesh is 2×2 shifted for structures and 3×3 for energies, which are extrapolated from a Gaussian smearing of 0.2 eV. Each energy had a search for lower electronic states. rev-vdW-DF2's also tested for a magnet, and the other methods have spin only where it found one. Free molecules and solids were relaxed in rev-vdW-DF2 too, in cells and meshes of their own, and each method has one cutoff for them and the slab. Atoms count as bonded within 1.22 times the sum of their covalent radii plus 0.1 Å, and hollows of different stacking aren't told apart. Wavenumbers are with the slab held still, so by the reduced mass the stretch of a bond to one of its atoms is too low, by up to about half where that atom is much the lighter.", "search": "The learned potential PET-MAD relaxed 112 starts, which were made by docking it at random sites. It then tried 96 changes to the lowest. Another learned potential relaxed 144 more starts. DFT relaxed 5 of the proposed structures.", "known_errors": ["Against 9 binding energies of H, O and small molecules on Ru, Rh and Ir, derived from measurements, the mean absolute error was 0.33 eV (29% of the mean size) in rev-vdW-DF2, 0.49 (43%) in r²SCAN+rVV10, 0.33 (29%) in optB88-vdW and 0.29 (25%) in RPBE. In rev-vdW-DF2, all of them were too strong. RPBE's error is mostly that of NH₃ and two alkanes, which it binds too weakly or not at all. In rev-vdW-DF2, 7 differences between them of over 0.2 eV (0.61 on average) were 25% off, and 100% had the right sign. So rev-vdW-DF2 missed our pass mark (0.2 eV and 25%, with differences under 50% off and 85% right in sign). Trends between faces are barely tested. No measured case had a halogen, a precursor or a large ligand, or was on Mo or a compound.", "A random 75 early fragments were searched again, about three times as hard and from another seed. In rev-vdW-DF2 that found a state over 0.1 eV lower (3% of a mean formation energy) in 6 of them, by at most 0.8 eV. The larger ones among them had had about 50 to 65 starts on PET-MAD, where later ones have 112."], "first_starts_that_became_something_else_on_PET-MAD": {"cyclo[C(CH3)N(CH(CH3)2)N]*": 1, "CH3CH(CH3)NCCH3* + N*": 1}, "formation_energy_eV": {"reaction": "5 CH4(g) + 2 NH3(g) → CH3CH(CH3)NC(CH3)N* + 8 H2(g)", "rev-vdW-DF2": 3.52, "r²SCAN+rVV10": 4.0, "optB88-vdW": 3.38, "RPBE": 5.91, "range": "2.53 eV, 60% of their mean size (0.62 eV without RPBE)", "signs": "agree"}, "in_rev-vdW-DF2": {"bonded": "N to 2 Co and 1 Si; N to 1 Co", "bonds_to_the_slab_Å": {"N6–Si(s)": [1.75], "N6–Co(s)": [1.94, 2.26], "N7–Co(s)": [2.0]}, "own_bonds_Å": {"C1–C5": 1.5, "C5–N6": 1.37, "C5–N7": 1.33, "N7–C8": 1.48, "C8–C10": 1.53, "C8–C14": 1.53}, "bader_charge_e": -1.18, "bader_charges_e": {"C1": 0.02, "C5": 0.97, "N6": -1.53, "N7": -1.08, "C8": 0.35, "C10": 0.01, "C14": 0.02}, "work_function_eV": {"clean": 4.79, "with_it": 4.01}, "d_band_centre_of_the_bonded_atoms_when_clean_eV": -1.15, "largest_move_of_a_slab_atom_Å": 0.32, "wavenumbers_cm-1": "57 74 94 106 141 158 176 201 225 247 279 328 385 448 480 554 597 719 815 885 900 925 988 1004 1017 1109 1118 1156 1273 1297 1333 1342 1349 1361 1405 1421 1425 1428 1436 1446 1454 2930 2934 2939 2946 2997 3001 3002 3010 3013 3033", "poses_and_their_eV_above_it_on_the_structures_mesh": [["N to 2 Co and 1 Si; N to 1 Co", 0.0], ["N to 1 Co and 2 Si; N to 1 Co", 0.06], ["N to 1 Co and 1 Si; N to 1 Co", 0.07], ["N to 2 Co and 1 Si; N to 1 Si", 0.3]], "structure_Å": "C1 0.00 0.00 3.11; H2 -0.71 -0.32 3.89; H3 0.99 0.14 3.56; H4 -0.36 0.96 2.72; C5 0.02 -0.98 1.97; N6 -0.89 -0.75 0.96; N7 0.81 -2.04 1.88; C8 1.48 -2.54 3.11; H9 1.15 -1.90 3.95; C10 3.00 -2.45 3.01; H11 3.32 -1.42 2.78; H12 3.38 -3.11 2.22; H13 3.45 -2.75 3.97; C14 1.00 -3.96 3.42; H15 1.34 -4.66 2.64; H16 -0.10 -4.00 3.47; H17 1.41 -4.28 4.39; Co(s) 0.39 -0.25 -0.83; Si(s) -1.09 -2.07 -0.16; Co(s) -2.07 0.45 0.01; Co(s) 1.07 -2.85 0.07"}, "run_times": ["a search for a fragment's poses with the learned potential PET-MAD (113 atoms): 1,205 s on 16 vCPUs (Intel Xeon).", "relaxations with a learned potential, and not DFT (113 atoms): 35 s on one shared H100.", "rev-vdW-DF2 relaxation of a slab, 6 runs (96 to 113 atoms): 26 to 332 s each on 16 vCPUs (AMD EPYC, Intel Xeon).", "rev-vdW-DF2 single point on a slab, with a search for lower electronic states, 4 runs (96 to 113 atoms): 18 to 2,188 s each on 16 vCPUs (AMD EPYC, Intel Xeon).", "r²SCAN+rVV10 single point on a slab, with a search for lower electronic states, 2 runs (96 to 113 atoms): 173 to 234 s each on 16 vCPUs (AMD EPYC, Intel Xeon).", "optB88-vdW single point on a slab, with a search for lower electronic states, 2 runs (96 to 113 atoms): 42 to 49 s each on 16 vCPUs (AMD EPYC).", "RPBE single point on a slab, with a search for lower electronic states, 2 runs (96 to 113 atoms): 36 to 39 s each on 16 vCPUs (AMD EPYC).", "rev-vdW-DF2 force constants of an adsorbate by finite differences in the DFT code, 3 runs (113 atoms): 744 to 1,967 s each on 16 vCPUs (AMD EPYC, Intel Xeon)."]}